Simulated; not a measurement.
{"formula": "InN", "space_group": "F-43m", "property": "point defect", "of": {"defect": "Mg on In's site"}, "method": {"name": "r²SCAN supercell at one k-point, searched from several starting structures in PBEsol, relaxed in VASP, given its energies by single points in our DFT code, corrected for its size, and set against HSE06's band edges", "program": "VASP 6.6.1 for the supercells' structures, with our DFT code for their energies, our DFT code for the band edges and the permittivity, and pydefect 0.10.1 for the correction", "known_error": "Twenty-four acceptors' levels were 0.26 eV from measured ones on average, and mostly too deep; formation energies were 0.5 eV off for Schottky and Frenkel pairs, nearly all in halides, and a like calculation of neutral oxygen vacancies was 0.8 eV off; those tests had no host whose gap r²SCAN closes. All those tests but the oxygen vacancies' had VASP's energies for the supercells, and not our DFT code's. The cells weren't relaxed again in our DFT code, which would usually change the energies only slightly."}, "caution": "Some of these results are doubtful; see the notes after them.", "structure": {"cell": {"a": 4.999}, "sites": [["In", "4a", 0, 0, 0], ["N", "4c", 0.25, 0.25, 0.25]], "relaxed_in": "r²SCAN", "starting_structure": "a calculated one from the Open Quantum Materials Database"}, "values": {"host_band_gap_eV": 0.47, "stable_charges": [0, -1], "transition_levels": [{"charges": "0/-1", "above_valence_band_eV": 0.15, "below_conduction_band_eV": 0.32, "kind": "shallow acceptor"}], "formation_energy_with_fermi_level_at_valence_band_top_eV": {"0": 1.82, "-1": 1.97}, "formation_energy_with_fermi_level_in_mid_gap_eV": 1.74, "growth_for_these_energies": {"chemical_potentials_from_elements_at_0_K_eV": {"Mg": -1.42, "In": 0.0}, "in_equilibrium_with": ["elemental In", "solid Mg₃N₂ from the Materials Project"]}}, "measured": ["Measured on InN (P63mc): defect level above the valence band 61 meV (for Mg, acceptor, approximate, low temperature, partially carrier-compensated layers, photoluminescence).", "Measured on InN (P63mc): defect level above the valence band 0.06 eV (for Mg, acceptor).", "Measured on InN (P63mc): defect level above the valence band 61 meV, or 0.061 eV (for Mg, acceptor, approximate, low temperature, partially carrier-compensated layers, photoluminescence).", "Measured on InN (P63mc): defect level above the valence band 0.1 eV (for Mg, acceptor, Mg on In site, approximate value)."], "ground_state": {"method": "r²SCAN", "program": "our DFT code", "energy_above_hull_meV_per_atom": 13, "magnetic_order": "none"}, "notes_on_the_results": {"notes": ["Charges from +1 to −1 were calculated, in a supercell of 54 atoms whose images lie 10.6 Å apart. There, at one mean-value k-point, away from Γ, VASP relaxed ten defect structures with PBEsol, and then, with r²SCAN, the best at each charge that the defect held. A relaxation stops, often at its first step in the second functional, once it is predicted to gain under 4 meV more in the first or 8 meV in the second, and that gain is counted. One that runs out of steps may have up to 50 meV left. The size correction (after Kumagai and Oba) uses a static permittivity of 12.7, from our DFT code's perturbation theory with r²SCAN. That functional gives this crystal next to no gap, so the permittivity is a rough one, from a coarse k-mesh that avoids the points of high symmetry, and with the response to a field in HSE06.", "Aligned by the mean electrostatic potential, HSE06's valence-band top lies 0.46 eV below r²SCAN's, and its conduction-band bottom level with r²SCAN's, whose gap is 0.00 eV with the supercell's settings. Since its bands meet or nearly do, r²SCAN's edges needn't be the same states as HSE06's, so whatever rests on them is rough. Unless it is said below, a deep level stays put while those edges move, so its depth changes by that edge's shift.", "The formation energies and levels are from single points in our DFT code with r²SCAN, at the same k-point, on the structures that VASP relaxed: the perfect cell's and the defect's at charges of +1, 0 and −1. The elements' energies are our DFT code's too, as the chemical potentials are. The structures, the spins, the orbitals that decide which states count and the band masses are VASP's. So are r²SCAN's own gap and band edges above.", "The level (0/−1) is shallow: no deeper state of its hole was found by a search that began in PBEsol, and a hydrogen-like model with a calculated band mass of 1.8 free-electron masses binds it by roughly 0.15 eV.", "At a charge of −1, it has 4 N at 2.09 Å, where In had 4 N at 2.16 Å.", "By these energies the crystal can't form from N₂ at 1000 K and 1 bar (−1.03 eV for N), so the growth that needs the least of that gas is taken, whether or not it is the best.", "With the Fermi level at the valence-band top, the formation energy is 3.04 eV at a charge of +1. By these runs that charge is never stable, and in a larger cell the defect may not keep it.", "With so narrow a gap in r²SCAN the bands are far from parabolic, so the band mass is rough, and so is a shallow level's depth. Only the nearest neighbours are listed, so longer bonds may be left out.", "The remaining notes are on the crystal's structure and ground state.", "The crystal lies 13 meV per atom above another structure of this formula, a measured one (COD 1010169) in space group P6_3mc.", "The ground state's bands, in r²SCAN, touch or overlap only slightly, and that functional can close a real gap."]}, "run_times": {"this_property": ["Our DFT code, r²SCAN single point, 6 runs: from 3 s (2 atoms, 7×7×7 k-mesh) to 40 s (54 atoms, 1 k-point, spin-polarised) on 4 vCPUs, summing to 94 s.", "Our DFT code, HSE06 single point (2 atoms, 8×8×8 k-mesh): 4 s on 16 vCPUs (AMD EPYC).", "Our DFT code, HSE06 single point with band energies (2 atoms, 8×8×8 k-mesh, bands at 2 k-points): 9 s on 16 vCPUs (AMD EPYC).", "Our DFT code, r²SCAN single point with band energies (2 atoms, 8×8×8 k-mesh, bands at 4 k-points): 4 s on 4 vCPUs (AMD EPYC).", "Our DFT code, r²SCAN DFPT permittivity and Born charges with their ground state, stopped by an error (2 atoms, 6×6×6 k-mesh): 2 s on 16 vCPUs (AMD EPYC).", "Our DFT code, HSE06 DFPT permittivity and Born charges with their ground state (2 atoms, 6×6×6 k-mesh): 2.7 min on 16 vCPUs (Intel Xeon).", "Our DFT code, r²SCAN DFPT Γ-point phonons with their ground state (2 atoms, 6×6×6 k-mesh): 13 s on 4 vCPUs (AMD EPYC).", "pydefect, finite-size charge corrections, 10 runs: 2 s each on 4 vCPUs (AMD EPYC), summing to 20 s.", "Its runs, timed or not, include those on the perfect crystal, and any on an element, but not those behind its hull of competing phases."]}}